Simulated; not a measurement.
{"formula": "AcOAt", "space_group": "P4/nmm", "property": "electric field gradients and quadrupole couplings", "method": {"name": "r²SCAN+rVV10", "program": "dft", "known_error": "In our tests on 74 crystals, 83 quadrupole couplings of various elements lay typically 10% from the measured ones, and within 25% four times in five, though small ones can be far off."}, "notes": ["The gradients are for atoms at rest. Vzz is the tensor's principal value of largest size. A coupling is the size of eQVzz/h, for the isotope's tabulated quadrupole moment Q (Stone, IAEA, INDC(NDS)-0833, 2021).", "Spin–orbit coupling is left out, which can move the gradients at and beside At. In our tests it moved some heavy elements' by next to nothing, and Bi's in Bi₂Se₃ by over half.", "We haven't compared a gradient at Ac and At with measurement, so the known error doesn't cover it.", "The remaining notes are on the crystal's structure and ground state.", "Nearly all the compounds of At from which the hull is built are copies of like elements' compounds, so a missing competing phase is likelier than usual.", "Spin–orbit coupling, left out unless a result names it, is strong in At. In our r²SCAN tests it raised four astatides' formation energies by 0.2 eV per At atom, lowered KAtF₄'s by as much, and narrowed the astatides' gaps by up to 0.9 eV.", "The gap in r²SCAN+rVV10 is typically 20 to 30% too narrow, by our tests.", "With spin–orbit coupling a gap in r²SCAN+rVV10 is usually too narrow, so it needn't be nearer the real one than the gap without."], "values": {"sites": {"Ac": {"Vzz_1e21_V_per_m2": 25.7, "asymmetry": 0.0}, "O": {"Vzz_1e21_V_per_m2": 0.3, "asymmetry": 0.0, "Vzz_axis": "along c", "isotope": "17O", "quadrupole_coupling_size_MHz": 0.186, "highest_NQR_line_MHz": 0.056}, "At": {"Vzz_1e21_V_per_m2": -2.65, "asymmetry": 0.0}}}, "structure": {"origin_choice": 2, "cell": {"a": 4.321, "c": 9.51}, "sites": [["Ac", "2c", 0.25, 0.25, 0.1292], ["O", "2a", 0.75, 0.25, 0], ["At", "2c", 0.25, 0.25, 0.6602]], "relaxed_in": "r²SCAN+rVV10", "starting_structure": "a guess, made by putting other elements into another crystal's structure, with its cell estimated from like compounds, by learned potentials and a fit to DFT's volumes"}, "ground_state": {"method": "r²SCAN+rVV10", "program": "dft", "energy_above_hull_meV_per_atom": 0, "magnetic_order": "none"}, "notes_on_the_results": {"notes": ["By Löwdin's projections, O's p orbital along the axis of Vzz holds 1.62 electrons, and the two across it 1.61 each on average. These counts move charge from anions to cations, so they compare only between sites with like neighbours, and to about 0.03 electron. In our tests an imbalance of under 0.2 electron followed the gradient poorly."]}, "run_times": {"this_property": ["r²SCAN+rVV10 single point with electric field gradients (6 atoms, 216 k-points): 22 s on 4 vCPUs (Intel Xeon).", "r²SCAN+rVV10 single point (6 atoms, 216 k-points): 29 s on 4 vCPUs (Intel Xeon).", "Together these used 3.4 vCPU-minutes."]}}